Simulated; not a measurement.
{"material": "amorphous Ti₃₄La₈Te₅₈ oxide", "family": "optical oxide films and glasses", "design": {"base": "Te", "second": "Ti", "second_percent": 34, "third": "La", "third_percent": 8, "fourth": null, "fourth_percent": 0}, "nominal_atomic_percent": {"La": 2.7, "O": 66.22, "Te": 19.59, "Ti": 11.49}, "method": "One cell of this glass, which learned potentials quenched from the melt and DFT then relaxed. One cell's values scatter about the glass's. Springs kept the hot anions from pairing. So fast a quench leaves more disorder than a real glass has, and the composition may really crystallise or unmix. VASP then calculated the cells in r²SCAN+rVV10 at one k-point, without spin. A cell counts as relaxed if no force is over 0.15 eV/Å. A learned potential proposes how the ions follow a strain or a field, and directions in which it slides are pinned. That can leave one cell's modulus a fifth too high. The moduli are Voigt's averages, an upper bound. Neighbours are counted within 1.32 times the cation's usual distance to its three nearest anions, and their means are over the cations. The mean bond length averages each kind of bond's median. The formation energy is from the elements' crystals and molecules, whose runs had their own cutoff and k-meshes, with no correction. The electrons' responses are plain r²SCAN's. The spectrum is of independent electrons on a finer mesh, with the empty bands raised by HSE06's shift. Tauc's line is fitted where α is 30,000 to 200,000 per cm, and no gap is given where it ends well below the cells' lowest transitions. The index is at 633 nm, from ε∞ in a finite field, with that spectrum's dispersion.", "check_against_measurements": {"summary": "Against measurements on dense films and bulk glasses of oxides and oxynitrides, this method's mean error, and its root-mean-square error in a change, were: density 1% low and 5% (45 cases); Young's modulus 18% low and 21% (29 cases); index 1% high and 3% (34 cases); dielectric constant κ 3% low and 37% (76 cases); Tauc gap 13% low and 23% (31 cases, and 1 with no value). Over amorphous materials of all sorts, they were 1% high and 2% for 50 bond lengths, and 1% high and 13% for 53 coordination numbers. No formation energy or thermal conductivity was compared.", "properties": {"density": {"bar": "met", "least_change_taken_as_resolved": "12%"}, "Young's modulus": {"bar": "missed, with an error in a change of 21% (23% among films), against a bar of 11% and 64% for predicting no change", "least_change_taken_as_resolved": "26%"}, "refractive index": {"bar": "missed, with an error in a change of 4.1% among films, against a bar of 3.5% and 19% for predicting no change", "least_change_taken_as_resolved": "7%"}, "dielectric constant κ": {"bar": "missed, with an error in a change of 37% (45% among films), against a bar of 15% and 90% for predicting no change", "least_change_taken_as_resolved": "57%"}, "Tauc gap": {"bar": "missed, with an error in a change of 23%, against a bar of 9% and 39% for predicting no change", "least_change_taken_as_resolved": "26%"}, "mean bond length": {"bar": "missed, with an error in a change of 2.7% among films, against a bar of 2% and 22% for predicting no change", "least_change_taken_as_resolved": "4%"}, "mean coordination number": {"bar": "missed, with an error in a change of 13% (15% among films), against a bar of 10% and 69% for predicting no change", "least_change_taken_as_resolved": "17%"}}}, "atoms_in_the_cell": {"La": 4, "O": 68, "Te": 20, "Ti": 11}, "density_g_per_cm3": 5.053, "youngs_modulus_gpa": 57.735, "mean_coordination": 4.771, "mean_bond_length_angstrom": 2.042, "formation_energy_ev_per_atom": -2.089, "bulk_modulus_gpa": 46.087, "shear_modulus_gpa": 22.357, "failures": [], "structure_from_the_learned_potential": {"cubic_cell_side_angstrom": 11.547, "positions_angstrom": {"La": [[4.929, 7.497, 5.258], [10.973, 11.082, 0.763], [0.372, 3.984, 5.851], [5.947, 4.493, 10.671]], "O": [[10.32, 0.548, 2.944], [1.342, 2.528, 10.279], [11.03, 8.63, 9.7], [5.882, 5.295, 6.252], [7.239, 7.557, 6.364], [10.786, 4.621, 9.568], [2.064, 4.708, 7.638], [9.358, 7.151, 7.988], [8.369, 4.386, 11.022], [2.938, 8.646, 9.832], [7.578, 9.566, 4.548], [10.06, 4.178, 4.28], [3.3, 2.537, 1.981], [1.212, 4.58, 3.598], [3.865, 6.647, 8.296], [9.697, 3.734, 7.02], [8.578, 2.387, 1.662], [9.816, 7.802, 5.047], [1.69, 0.077, 8.185], [6.715, 2.307, 11.06], [2.128, 2.179, 6.151], [9.033, 6.885, 10.724], [0.917, 1.598, 1.172], [2.02, 6.973, 1.402], [6.761, 6.343, 8.977], [10.673, 1.677, 5.579], [4.815, 9.908, 5.827], [6.035, 2.404, 6.12], [3.693, 5.375, 1.998], [3.594, 3.873, 11.223], [1.294, 7.561, 3.719], [0.451, 6.397, 6.12], [4.926, 0.525, 4.518], [0.365, 2.498, 7.964], [4.698, 10.497, 9.944], [9.511, 9.647, 2.417], [6.001, 6.426, 3.372], [8.572, 1.025, 7.356], [3.319, 9.6, 0.854], [7.784, 0.983, 3.889], [10.527, 3.002, 0.098], [6.13, 4.205, 1.568], [1.862, 5.857, 10.223], [2.765, 0.169, 3.243], [3.226, 0.747, 11.254], [9.798, 10.693, 5.035], [1.321, 4.233, 0.894], [9.234, 2.347, 9.478], [3.613, 8.964, 3.48], [2.285, 10.718, 5.585], [3.441, 5.894, 4.518], [0.853, 9.789, 2.084], [9.86, 10.442, 8.423], [7.399, 3.741, 3.816], [4.409, 6.497, 11.074], [8.708, 0.485, 11.103], [4.214, 0.617, 7.339], [0.928, 2.048, 3.786], [7.28, 10.609, 1.993], [5.474, 3.652, 8.538], [9.331, 9.396, 11.503], [2.574, 8.15, 6.218], [0.9, 9.436, 7.633], [6.692, 9.309, 11.26], [7.232, 11.183, 9.156], [1.144, 10.422, 10.662], [10.962, 0.576, 9.774], [9.196, 5.563, 1.99]], "Te": [[1.869, 6.384, 8.387], [8.862, 2.378, 6.084], [4.869, 3.804, 6.812], [4.627, 7.801, 9.707], [2.235, 1.94, 8.016], [0.652, 8.095, 5.44], [11.397, 0.291, 4.469], [5.712, 0.374, 6.269], [5.146, 4.787, 3.09], [0.014, 3.15, 1.814], [2.735, 9.96, 7.273], [8.714, 5.333, 3.741], [7.997, 8.966, 1.272], [6.29, 11.164, 10.786], [8.746, 9.004, 5.969], [2.889, 1.996, 3.724], [7.827, 6.039, 7.482], [7.008, 2.245, 2.631], [9.162, 8.449, 9.586], [10.021, 5.283, 11.213]], "Ti": [[8.553, 10.849, 3.491], [2.213, 8.729, 2.096], [8.457, 2.356, 11.261], [9.057, 0.464, 9.15], [2.985, 10.435, 10.902], [0.093, 10.415, 9.059], [2.714, 5.443, 0.215], [2.535, 2.32, 0.159], [2.209, 5.937, 3.195], [11.151, 2.724, 9.645], [3.708, 10.537, 4.373]]}}, "structure_relaxed_by_dft": {"cubic_cell_side_angstrom": 11.577, "positions_angstrom": {"La": [[5.001, 7.561, 5.225], [10.986, 11.069, 0.762], [0.37, 3.975, 5.873], [5.96, 4.51, 10.666]], "O": [[10.345, 0.516, 2.954], [1.344, 2.542, 10.318], [11.053, 8.679, 9.777], [5.919, 5.328, 6.291], [7.244, 7.61, 6.417], [10.815, 4.619, 9.6], [2.048, 4.712, 7.688], [9.371, 7.197, 8.021], [8.41, 4.4, 11.053], [2.939, 8.694, 9.881], [7.611, 9.572, 4.556], [10.121, 4.22, 4.282], [3.271, 2.55, 1.983], [1.339, 4.529, 3.673], [3.801, 6.69, 8.349], [9.723, 3.693, 7.028], [8.584, 2.35, 1.657], [9.813, 7.81, 5.093], [1.682, 0.063, 8.201], [6.742, 2.338, 11.044], [2.131, 2.175, 6.176], [9.09, 6.895, 10.72], [0.908, 1.587, 1.165], [2.055, 6.996, 1.399], [6.789, 6.314, 8.983], [10.697, 1.65, 5.59], [4.825, 9.957, 5.81], [6.09, 2.423, 6.224], [3.709, 5.387, 2.002], [3.596, 3.909, 11.265], [1.292, 7.56, 3.71], [0.479, 6.391, 6.094], [4.926, 0.588, 4.563], [0.387, 2.481, 7.995], [4.716, 10.518, 9.989], [9.521, 9.655, 2.412], [6.013, 6.46, 3.338], [8.647, 0.992, 7.376], [3.342, 9.639, 0.863], [7.795, 0.965, 3.887], [10.558, 2.979, 0.093], [6.158, 4.26, 1.524], [1.828, 5.892, 10.263], [2.781, 0.206, 3.253], [3.246, 0.765, 11.275], [9.823, 10.716, 5.047], [1.312, 4.24, 0.903], [9.265, 2.34, 9.509], [3.606, 9.027, 3.485], [2.284, 10.75, 5.6], [3.497, 5.97, 4.525], [0.863, 9.803, 2.094], [9.87, 10.429, 8.491], [7.451, 3.737, 3.785], [4.391, 6.527, 11.1], [8.74, 0.484, 11.138], [4.21, 0.621, 7.36], [0.907, 2.012, 3.795], [7.312, 10.637, 2.004], [5.346, 3.7, 8.557], [9.308, 9.423, 11.543], [2.563, 8.181, 6.21], [0.892, 9.444, 7.66], [6.691, 9.349, 11.317], [7.248, 11.213, 9.201], [1.157, 10.465, 10.691], [10.989, 0.567, 9.788], [9.247, 5.568, 1.995]], "Te": [[1.821, 6.377, 8.428], [8.894, 2.339, 6.104], [4.881, 3.836, 6.793], [4.594, 7.823, 9.731], [2.247, 1.912, 8.027], [0.669, 8.088, 5.428], [11.429, 0.283, 4.477], [5.706, 0.386, 6.3], [5.195, 4.811, 3.041], [0.006, 3.136, 1.767], [2.709, 9.963, 7.27], [8.758, 5.332, 3.736], [7.993, 8.991, 1.282], [6.3, 11.185, 10.822], [8.769, 9.04, 5.991], [2.859, 2.036, 3.724], [7.852, 6.08, 7.484], [7.038, 2.219, 2.65], [9.19, 8.482, 9.611], [10.044, 5.31, 11.232]], "Ti": [[8.599, 10.862, 3.502], [2.236, 8.751, 2.091], [8.478, 2.361, 11.283], [9.077, 0.45, 9.178], [2.998, 10.487, 10.942], [0.101, 10.449, 9.095], [2.718, 5.483, 0.216], [2.547, 2.346, 0.146], [2.258, 5.941, 3.232], [11.184, 2.732, 9.668], [3.712, 10.603, 4.378]]}}, "run_times": ["melt and quench on the learned potential PET-MAD-S 1.6 (with VASP's single points, to correct its pressure), 6 runs (100 to 103 atoms): 4,311 to 7,974 s each on 4 vCPUs (AMD EPYC, Intel Xeon).", "r²SCAN+rVV10 relaxation in VASP, 6 runs (100 to 103 atoms): 629 to 5,669 s each on 16 vCPUs (AMD EPYC, Intel Xeon).", "r²SCAN response to a field in VASP, 4 runs (100 to 101 atoms): 2,897 to 5,255 s each on 16 vCPUs (AMD EPYC).", "r²SCAN+rVV10 force constants in VASP, 4 runs (100 to 101 atoms): 569 to 1,123 s each on 16 vCPUs (AMD EPYC).", "r²SCAN+rVV10 elastic constants in VASP, 6 runs (100 to 103 atoms): 907 to 2,845 s each on 16 vCPUs (AMD EPYC).", "HSE06 levels in VASP, 4 runs (100 to 101 atoms): 261 to 485 s each on 16 vCPUs (AMD EPYC).", "r²SCAN optical spectrum in VASP, 4 runs (100 to 101 atoms): 922 to 1,351 s each on 16 vCPUs (AMD EPYC)."]}